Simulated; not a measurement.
{"formula": "CaMg2AgIn4", "space_group": "R-3m", "property": "orbital make-up of the electronic states", "method": {"name": "r²SCAN, with Löwdin's projections of the states", "program": "our DFT code", "known_error": "In our tests on 61 crystals, our DFT code and VASP agreed within 0.05 eV on a centre and 1 point on a share nine times in ten, but another choice of orbitals often changes a share by 10 to 60% of itself, and typically moves a centre by 0.1 eV, or by 0.3 for an early metal's d and 0.7 for a metal's p."}, "notes": ["Our DFT code projects the states on free atoms' orbitals, made orthogonal by Löwdin's method, and our own script averages over energy, so counts and shares are approximate.", "A shell's centre is the mean energy of the middle 80% of its filled states, over all its element's atoms, and its marks are the means around their 10% and 90% points. Its count includes its share of the bonds, so a formally empty shell has one too.", "Energies are from the Fermi level, and states are counted down to −12 eV, or −17 for In 5s and In 5p. A shell may have gaps between its marks, so its centre is a mean and needn't be a level. Weight in a distant band can pull a mark far out, and the centre too.", "Densities of states are of both spins, and are converged to about 5%, except beside narrow peaks and in dips. Those at the Fermi level are averaged over about 0.1 eV, so beside a steep edge they take in its tail.", "The rest of the states lies in shells that aren't named, such as most elements' outer s, or in no orbital, as between the atoms. Most metals' empty p shells aren't projected on, so their neighbours' counts and shares take in part of that weight.", "The empty d shell of Ca is projected on for the shares, and not for the counts.", "The d shell of Ca is wide enough to take in part of the neighbours' states, so its weight at the Fermi level can be too high.", "These states are calculated without spin–orbit coupling, which would split In 5p."], "structure": {"cell": {"a": 4.992, "c": 26.518}, "sites": [["Ca", "3a", 0, 0, 0], ["Mg", "6c", 0, 0, 0.2516], ["Ag", "3b", 0, 0, 0.5], ["In", "6c", 0, 0, 0.1285], ["In", "6c", 0, 0, 0.3883]], "relaxed_in": "r²SCAN", "starting_structure": "a calculated one from the Alexandria database"}, "values": {"filled_shells": {"Ag 4d": {"electrons_per_atom": 9.8, "centre_eV": -5.1, "lower_mark_eV": -5.8, "upper_mark_eV": -4.1}, "In 5s": {"electrons_per_atom": 1.5, "centre_eV": -5.18, "lower_mark_eV": -7.8, "upper_mark_eV": -1.2}, "In 5p": {"electrons_per_atom": 2.6, "centre_eV": -2.59, "lower_mark_eV": -6.3, "upper_mark_eV": -0.5}}, "states_at_the_fermi_level_per_eV_per_atom": 0.43, "mean_states_per_eV_per_atom_in_ranges_from_the_fermi_level": {"−1.5 to 0 eV": 0.41, "−0.3 to 0 eV": 0.42, "0 to 0.3 eV": 0.35, "0 to 1.5 eV": 0.39}, "shares_at_the_fermi_level_percent": {"In 5p": 56, "In 5s": 16, "Ca 3d": 12, "Ag 4d": 2, "the rest": 13}, "states_at_the_fermi_level_per_eV_per_atom_of_its_element": {"Ca 3d": 0.4, "Ag 4d": 0.071, "In 5s": 0.14, "In 5p": 0.48}}, "ground_state": {"method": "r²SCAN", "program": "our DFT code", "energy_above_hull_meV_per_atom": 127, "magnetic_order": "none"}, "notes_on_the_results": {"notes": ["Within 1.5 eV of the Fermi level the density of states, per eV and atom and averaged over about 0.1 eV, is highest (0.53) at +0.90 eV. Within 1.5 eV of the Fermi level it is lowest (0.27) at +0.40 eV."]}, "run_times": {"this_property": ["Our DFT code, r²SCAN single point with density of states, 2 runs (8 atoms, 8×8×8 k-mesh, 15×15×15 k-mesh for the density of states): 44 to 60 s each on 16 vCPUs (Intel Xeon).", "Of these, the runs added for the analysis of the shells (methods run: r²SCAN) used 16 vCPU-minutes.", "Of these, the runs added for the analysis of the Fermi level (methods run: r²SCAN) used 12 vCPU-minutes.", "A calculation may also rest on runs that weren't added for it."]}}